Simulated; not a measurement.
{"formula": "Fe3Al2Si3O12", "space_group": "Cc", "property": "band gap and magnetic moments under pressure", "method": {"name": "r²SCAN+U (U = 2.5 eV on Fe), from cells of slightly less and more volume with the shape and atoms relaxed, at 0 K", "program": "dft", "known_error": "In our tests of r²SCAN on nine mostly stiff crystals without moments, the gap's dE/d ln V was on average 1.0 eV from the measured one and its dE/dP 7 meV per GPa, though a soft crystal's error per GPa can be many times that, and those tests say nothing of a magnet's slopes."}, "notes": ["The remaining notes are on the crystal's structure and ground state.", "The measured crystal that matches it was made under high pressure, and may be only metastable at normal pressure.", "In our tests on oxides, the gap in r²SCAN with a U missed measured ones by 0.5 eV on average, and was about as often too wide as too narrow.", "r²SCAN+U can choose the wrong magnetic order, or give one to a crystal that really has none.", "With a U, an order of the d orbitals can distort a crystal far more than it really does."], "caution": "Some of these results are doubtful; see the notes after them.", "values": {"gap_slope_with_pressure_meV_per_GPa": -4.3, "gap_slope_with_log_volume_eV": 0.77, "least_direct_gap_slope_with_log_volume_eV": 1.0, "log_moment_slope_with_log_volume": 0.02, "hydrostatic_bulk_modulus_GPa": 180}, "measured": ["The measured bulk modulus is 175.1 GPa, at room temperature, by ultrasonic measurement, on a polycrystal (quoted by Jiang et al., Journal of Geophysical Research, 2004).", "Crystals usually soften as they warm, so a modulus that is measured at room temperature tends to lie below the true one at 0 K.", "Measured on Fe3Al2Si3O12 (almandine garnet, Ia-3d): bulk modulus 175 GPa (298 K, isothermal, Birch-Murnaghan fit, static compression).", "Measured on Fe3Al2Si3O12 (almandine garnet, Ia-3d): bulk modulus 168.3 GPa (powder, 298 K, isothermal, K0' fixed at 4, X-ray compression).", "Measured on Fe3Al2(SiO4)3 (almandine, Ia-3d): bulk modulus 180.1 GPa (from measured single-crystal elastic constants)."], "structure": {"cell": {"a": 16.314, "b": 11.537, "c": 11.535, "beta": 134.99}, "sites": [["Fe", "4a", 0, 0.0018, 0], ["Fe", "4a", 0.0002, 0.4979, 0.2502], ["Fe", "4a", 0.123, 0.2524, 0.2493], ["Fe", "4a", 0.2464, 0.375, 0.6198], ["Fe", "4a", 0.2509, 0.1249, 0.125], ["Fe", "4a", 0.3731, 0.2479, 0.9995], ["Al", "4a", 0.2479, 0.0009, 0.373], ["Al", "4a", 0.2488, 0.4985, 0.8726], ["Al", "4a", 0.4965, 0.2512, 0.8723], ["Al", "4a", 0.499, 0.2497, 0.3744], ["Si", "4a", 0.123, 0.2495, 0.7472], ["Si", "4a", 0.2474, 0.125, 0.6235], ["Si", "4a", 0.2483, 0.375, 0.1239], ["Si", "4a", 0.373, 0.2504, 0.4973], ["Si", "4a", 0.4971, 0.0003, 0.9971], ["Si", "4a", 0.4969, 0.4997, 0.2469], ["O", "4a", 0.0324, 0.1994, 0.5598], ["O", "4a", 0.0327, 0.2982, 0.7548], ["O", "4a", 0.0447, 0.4024, 0.453], ["O", "4a", 0.0464, 0.0972, 0.8874], ["O", "4a", 0.0947, 0.0486, 0.2544], ["O", "4a", 0.0952, 0.4531, 0.1863], ["O", "4a", 0.1502, 0.2163, 0.4777], ["O", "4a", 0.1505, 0.2855, 0.076], ["O", "4a", 0.1983, 0.0338, 0.6712], ["O", "4a", 0.2003, 0.4657, 0.9779], ["O", "4a", 0.2125, 0.3471, 0.7864], ["O", "4a", 0.2144, 0.1526, 0.8874], ["O", "4a", 0.2813, 0.3477, 0.4532], ["O", "4a", 0.2829, 0.1527, 0.3581], ["O", "4a", 0.296, 0.0347, 0.5741], ["O", "4a", 0.2984, 0.4656, 0.2707], ["O", "4a", 0.3449, 0.2151, 0.7704], ["O", "4a", 0.3453, 0.2831, 0.173], ["O", "4a", 0.4001, 0.0489, 0.9914], ["O", "4a", 0.4002, 0.4488, 0.0601], ["O", "4a", 0.4467, 0.4026, 0.7862], ["O", "4a", 0.4489, 0.0975, 0.3583], ["O", "4a", 0.4637, 0.2025, 0.686], ["O", "4a", 0.4643, 0.2995, 0.4918]], "relaxed_in": "r²SCAN+U (U = 2.5 eV on Fe)", "starting_structure": "a measured one from the Crystallography Open Database"}, "ground_state": {"method": "r²SCAN+U", "program": "dft", "energy_above_hull_meV_per_atom": 0, "band_gap_eV": 3.19, "magnetic_order": "ferrimagnetic", "kind_of_order_is_decided_in_this_method": false}, "notes_on_the_results": {"notes": ["With 2% less and more volume (steps of 0.02 in ln V), and the shape and atoms relaxed, in the same magnetic order, the pressure changes by +3.76 and −3.44 GPa, which is a bulk modulus of 180 GPa. Each 1% of volume changes a by 0.33%, b by 0.33% and c by 0.33%, and the angles too.", "The r²SCAN+U gap changes by −18 meV when squeezed and by +13 meV when stretched, so dE/d ln V is 0.77 eV and dE/dP is −4.3 meV per GPa.", "The least direct gap changes by −20 meV when squeezed and by +20 meV when stretched, so its dE/d ln V is 1.00 eV and its dE/dP is −5.6 meV per GPa.", "The integral of the spin density's size, which is 0.60 μB per atom, changes by −0.05% when squeezed and by +0.05% when stretched, so d ln m/d ln V is 0.02.", "A slope of under 1 eV in the volume is within the method's error, so even its sign is unsure.", "The remaining notes are on the crystal's structure and ground state.", "The crystal's structure is within 0.1 Å of space group Ia-3d.", "The crystal's relaxation began in space group Ia-3d with 80 atoms in the primitive cell, and didn't keep that symmetry.", "The magnetic order is undecided, since the lowest states are too close to rank with confidence. Its opposed Fe moments are equal, as in an antiferromagnet, and it counts as ferrimagnetic only because no symmetry relates their sites."]}, "run_times": {"this_property": ["r²SCAN+U relaxation in a fixed cell, 7 runs (80 atoms, 60 k-points, spin-polarised): from 4.5 min (2 steps) to 9.7 min (6 steps) on 16 vCPUs (AMD EPYC), summing to 53 min.", "r²SCAN+U single point with band energies, 3 runs (80 atoms, 60 k-points, bands at 57 k-points, spin-polarised): 3.5 to 5.7 min each on 16 vCPUs (AMD EPYC), summing to 13 min.", "Together these used 18 vCPU-hours."]}}